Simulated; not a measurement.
{"formula": "SrBi2O6", "space_group": "P-31m", "property": "electronic permittivity and Born charges", "method": {"name": "HSE06 perturbation theory, with the ions held, on the structure from r²SCAN", "program": "dft", "known_error": "In our tests of HSE06 on 19 crystals without moments, the electronic permittivity was typically 2% from the measured one, and at worst 35% too low."}, "notes": ["The indices and the reflectance, at normal incidence, hold well below the gap and above the vibrations, and the polarisability is by Clausius and Mossotti's relation. A single permittivity is a mean over directions, and the single index and the reflectance follow from the mean electronic permittivity. The principal indices are listed lowest first, and the birefringence is their spread.", "Tensors have x along a and y in the plane of a and b, and a Born tensor is that of the atom at its site's listed position, with a row for each direction of the field.", "The structure's stability wasn't tested in HSE06.", "The values leave out spin–orbit coupling.", "The remaining notes are on the crystal's structure and ground state.", "The gap in r²SCAN is typically 20 to 30% too narrow, by our tests."], "caution": "The crystal's structure or ground state is in some doubt; see the notes after the results.", "structure": {"cell": {"a": 5.571, "c": 5.368}, "sites": [["Sr", "1a", 0, 0, 0], ["Bi", "2d", "1/3", "2/3", 0.5], ["O", "6k", 0.3707, 0, 0.283]], "relaxed_in": "r²SCAN", "starting_structure": "a measured one from the Crystallography Open Database"}, "values": {"electronic_permittivity": 3.83, "refractive_index": 1.96, "principal_refractive_indices": [1.747, 2.055, 2.055], "birefringence": 0.308, "reflectance_below_the_gap": 0.105, "electronic_polarisability_Å3_per_formula_unit": 16.7, "electronic_permittivity_tensor": [[4.22, 0, 0], [0, 4.22, 0], [0, 0, 3.05]], "born_charges_e": [{"site": "Sr", "mean": 2.73, "tensor": [[2.49, 0, 0], [0, 2.49, 0], [0, 0, 3.2]]}, {"site": "Bi", "mean": 4.46, "tensor": [[5.39, 0, 0], [0, 5.39, 0], [0, 0, 2.6]]}, {"site": "O", "mean": -1.94, "tensor": [[-1.67, 0, -0.31], [0, -2.75, 0], [-0.47, 0, -1.4]]}]}, "ground_state": {"method": "r²SCAN", "program": "dft", "energy_above_hull_meV_per_atom": 21, "magnetic_order": "none"}, "notes_on_the_results": {"notes": ["The remaining notes are on the crystal's structure and ground state.", "Learned potentials relaxed some other structures of this formula and put them higher, and DFT didn't calculate them, so one may still be lower."]}, "run_times": {"this_property": ["HSE06 single point (9 atoms, 4×4×4 k-mesh): 13 s on 16 vCPUs (AMD EPYC).", "HSE06 DFPT permittivity and Born charges with their ground state (9 atoms, 4×4×4 k-mesh, 4×4×4 k-mesh for the field's response in a reduced basis, 3×3×3 k-mesh for the exact exchange in that response): 5.9 min on 16 vCPUs (AMD EPYC).", "Together these used 98 vCPU-minutes."]}}